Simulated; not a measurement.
{"formula": "C16H20O2", "space_group": "P-1", "property": "electric field gradients and quadrupole couplings", "method": {"name": "r²SCAN+rVV10", "program": "dft", "known_error": "In our tests on 74 crystals, 83 quadrupole couplings of various elements lay typically 10% from the measured ones, and within 25% four times in five, though small ones can be far off."}, "notes": ["The gradients are for atoms at rest. Vzz is the tensor's principal value of largest size. A coupling is the size of eQVzz/h, for the isotope's tabulated quadrupole moment Q (Stone, IAEA, INDC(NDS)-0833, 2021). A site's number counts its element's sites in the structure's order.", "Our tests had no ²H. Where water or a CH₃, NH₃ or NH₄ group turns, a measured coupling is an average, and can be far smaller.", "The remaining notes are on the crystal's structure and ground state.", "In a crystal of molecules, the gap in r²SCAN+rVV10 was typically 35 to 45% narrower than by G₀W₀ in our tests."], "values": {"sites": {"C1": {"Vzz_1e21_V_per_m2": 0.7, "asymmetry": 0.17}, "C2": {"Vzz_1e21_V_per_m2": 2.3, "asymmetry": 0.31}, "C3": {"Vzz_1e21_V_per_m2": 2.17, "asymmetry": 0.27}, "C4": {"Vzz_1e21_V_per_m2": 2.89, "asymmetry": 0.24}, "C5": {"Vzz_1e21_V_per_m2": -0.61, "asymmetry": 0.57}, "C6": {"Vzz_1e21_V_per_m2": -3.36, "asymmetry": 0.14}, "C7": {"Vzz_1e21_V_per_m2": 4.47, "asymmetry": 0.04}, "C8": {"Vzz_1e21_V_per_m2": 1.76, "asymmetry": 0.15}, "H1": {"Vzz_1e21_V_per_m2": 2.78, "asymmetry": 0.03, "isotope": "2H", "quadrupole_coupling_size_MHz": 0.192, "highest_NQR_line_MHz": 0.146}, "H2": {"Vzz_1e21_V_per_m2": 2.84, "asymmetry": 0.02, "isotope": "2H", "quadrupole_coupling_size_MHz": 0.196, "highest_NQR_line_MHz": 0.148}, "H3": {"Vzz_1e21_V_per_m2": 2.78, "asymmetry": 0.03, "isotope": "2H", "quadrupole_coupling_size_MHz": 0.192, "highest_NQR_line_MHz": 0.145}, "H4": {"Vzz_1e21_V_per_m2": 2.94, "asymmetry": 0.06, "isotope": "2H", "quadrupole_coupling_size_MHz": 0.203, "highest_NQR_line_MHz": 0.156}, "H5": {"Vzz_1e21_V_per_m2": 2.62, "asymmetry": 0.07, "isotope": "2H", "quadrupole_coupling_size_MHz": 0.181, "highest_NQR_line_MHz": 0.139}, "H6": {"Vzz_1e21_V_per_m2": 2.74, "asymmetry": 0.02, "isotope": "2H", "quadrupole_coupling_size_MHz": 0.189, "highest_NQR_line_MHz": 0.143}, "H7": {"Vzz_1e21_V_per_m2": 2.86, "asymmetry": 0.07, "isotope": "2H", "quadrupole_coupling_size_MHz": 0.198, "highest_NQR_line_MHz": 0.151}, "H8": {"Vzz_1e21_V_per_m2": 2.75, "asymmetry": 0.02, "isotope": "2H", "quadrupole_coupling_size_MHz": 0.19, "highest_NQR_line_MHz": 0.143}, "H9": {"Vzz_1e21_V_per_m2": 2.62, "asymmetry": 0.08, "isotope": "2H", "quadrupole_coupling_size_MHz": 0.181, "highest_NQR_line_MHz": 0.139}, "H10": {"Vzz_1e21_V_per_m2": 2.92, "asymmetry": 0.09, "isotope": "2H", "quadrupole_coupling_size_MHz": 0.202, "highest_NQR_line_MHz": 0.156}, "O": {"Vzz_1e21_V_per_m2": 16.7, "asymmetry": 0.67, "Vzz_axis": "at 30° to its shortest bond (to C)", "isotope": "17O", "quadrupole_coupling_size_MHz": 10.4, "highest_NQR_line_MHz": 2.9}}}, "structure": {"cell": {"a": 6.341, "b": 7.364, "c": 7.364, "alpha": 71.6, "beta": 88.06, "gamma": 72.61}, "sites": [["C", "2i", 0.0184, 0.4302, 0.2793], ["C", "2i", 0.0263, 0.9488, 0.2652], ["C", "2i", 0.0664, 0.9777, 0.9253], ["C", "2i", 0.2452, 0.8371, 0.3056], ["C", "2i", 0.2649, 0.3176, 0.3187], ["C", "2i", 0.2925, 0.8582, 0.9738], ["C", "2i", 0.364, 0.2945, 0.1351], ["C", "2i", 0.3808, 0.7911, 0.1608], ["H", "2i", 0.0079, 0.416, 0.8159], ["H", "2i", 0.0613, 0.5629, 0.5887], ["H", "2i", 0.0646, 0.6446, 0.7886], ["H", "2i", 0.0772, 0.0175, 0.6228], ["H", "2i", 0.2795, 0.2148, 0.0744], ["H", "2i", 0.2935, 0.1687, 0.425], ["H", "2i", 0.3167, 0.7832, 0.4517], ["H", "2i", 0.3483, 0.4001, 0.3762], ["H", "2i", 0.3475, 0.4419, 0.0289], ["H", "2i", 0.4471, 0.2966, 0.802], ["O", "2i", 0.4065, 0.8185, 0.8249]], "relaxed_in": "r²SCAN+rVV10", "starting_structure": "a measured one from the Crystallography Open Database"}, "ground_state": {"method": "r²SCAN+rVV10", "program": "dft", "energy_above_hull_meV_per_atom": 133, "magnetic_order": "none"}, "notes_on_the_results": {"notes": ["By Löwdin's projections, O's p orbital along the axis of Vzz holds 1.26 electrons, and the two across it 1.72 each on average. These counts move charge from anions to cations, so they compare only between sites with like neighbours, and to about 0.03 electron. In our tests such counts followed large changes of a gradient, but not always those of about 10%.", "The remaining notes are on the crystal's structure and ground state.", "Its volume ends 6% smaller than in the measured structure from which it began. The calculation leaves out thermal and zero-point expansion."]}, "run_times": {"this_property": ["r²SCAN+rVV10 single point with electric field gradients (38 atoms, 140 k-points): 8 s on 16 vCPUs (AMD EPYC).", "r²SCAN+rVV10 single point (38 atoms, 140 k-points): 20 s on 16 vCPUs (AMD EPYC).", "Together these used 7.5 vCPU-minutes."]}}